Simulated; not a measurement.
{"formula": "PbTe", "space_group": "Fm-3m", "property": "the electronic and static permittivities, Born charges and optical vibrations at Γ", "method": {"name": "the dielectric response, starting from the crystal as relaxed in PBE0", "program": "our DFT code", "as_run": ["Our DFT code calculated the response to a field and the vibrations at Γ by perturbation theory in PBE0, for the relaxed crystal."], "in_general": "Perturbation theory gives the electronic permittivity and, except in most magnets, the Born charges. Where it can't take the ground state's functional, another stands in. Harmonic vibrations give the ions' part. Against measurements, r²SCAN's electronic permittivity was typically 5% off (HSE06's 2%), at worst 31% high or 66% low, and the top frequency 3%. Across 120 crystals, r²SCAN's static permittivity was typically 4% off below 20, and 21% above. Our DFT code gives the electrons' response and force constants. A repeat uses VASP. Our own scripts take slopes where runs give only forces or Berry phases, impose symmetry and sum rules, find the modes, and apply Gonze and Lee's formulas."}, "notes": ["Our DFT code calculated the response to a field and the vibrations at Γ by perturbation theory in PBE0, for the relaxed crystal."], "caution": "Some of these results are doubtful; see the notes after them.", "structure": {"cell": {"a": 6.515}, "sites": [["Pb", "4a", 0, 0, 0], ["Te", "4b", 0.5, 0.5, 0.5]], "relaxed_in": "PBE0", "starting_structure": "a measured one from the Crystallography Open Database"}, "values": {"electronic_permittivity": null, "static_permittivity": null, "refractive_index": null, "birefringence": null, "lowest_optical_vibration_at_Γ_in_cm⁻¹": null, "highest_vibration_at_Γ_without_the_longitudinal_shift_in_cm⁻¹": null, "highest_vibration_at_Γ_with_the_longitudinal_shift_in_cm⁻¹": null}, "notes_on_the_results": {"notes": ["This tool's values are printed only as calculated, and are too unsure to count as results. The response to a field didn't converge with the k-points of our usual mesh, nor with those of a finer one.", "Electronic permittivity ε∞, with the ions held: 19.26. Well below the gap and above the vibrations, the mean gives a refractive index of 4.388.", "Born charges in e, as means over directions: Pb +5.74, Te −5.74.", "The static permittivity is too unsure to count as a result. A polar vibration, at 14i cm⁻¹, is too near zero to tell whether the crystal would distort, since for such a vibration a real frequency under 20 cm⁻¹ can't be told from an imaginary one. From the electrons and the real vibrations alone, the static permittivity would be 19.3.", "Optical vibrations at Γ, without the longitudinal shift, in cm⁻¹: 14i* (×3). Those marked * are infrared-active. With the field that a long polar wave brings, the highest frequency in any direction is 123 cm⁻¹."], "on_the_method": {"caveats": ["This tool's values are printed only as calculated, and are too unsure to count as results.", "The static permittivity is too unsure to count as a result. A polar vibration, at 14i cm⁻¹, is too near zero to tell whether the crystal would distort, since for such a vibration a real frequency under 20 cm⁻¹ can't be told from an imaginary one."]}}, "run_times": {"this_calculation": ["Our DFT code, PBE0 DFPT Γ-point phonons with their ground state (2 atoms, 7×7×7 k-mesh): 49 s on 16 vCPUs (Intel Xeon).", "Our DFT code, PBE0 single point (2 atoms, 5×5×5 k-mesh): 5 s on 16 vCPUs (Intel Xeon).", "Our DFT code, PBE0 DFPT permittivity and Born charges with their ground state (2 atoms, 5×5×5 k-mesh): 13 s on 16 vCPUs (Intel Xeon).", "Our DFT code, PBE0 DFPT permittivity and Born charges with their ground state (2 atoms, 432 k-points): 40 s on 32 vCPUs (Intel Xeon).", "Our DFT code, r²SCAN DFPT permittivity and Born charges with their ground state, 3 runs (2 atoms): from 7 s (5×5×5 k-mesh) to 69 s (7×7×7 k-mesh, 12×12×12 non-uniform k-mesh for the field's response in a reduced basis) on 4 vCPUs (Intel Xeon), summing to 90 s.", "Together these used 45 vCPU-minutes."]}}